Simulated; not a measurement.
{"formula": "Y2CoSn2", "space_group": "C2/m", "property": "plasma frequency and Fermi velocity", "method": {"name": "r²SCAN", "program": "The DFT code and BoltzTraP2 26.3.1", "known_error": "In our tests on 28 metals, its plasma frequencies missed the measured ones by 13% in the median and were mostly too high, most of all in the magnets Fe and FeSn, at 1.7 and 2.6 times the measured."}, "notes": ["BoltzTraP2 interpolated the bands from 1816 irreducible k-points. The sums over the Fermi surface are at 300 K, without spin–orbit coupling, averaged over magnetic domains. The plasma frequency is Drude's, unscreened. All electrons are taken to have one mean free path λ, which isn't calculated. Correlations that make electrons heavier are left out.", "These are the figures of the magnetic order that is given, and can change much with that order.", "The remaining notes are on the crystal's structure and ground state.", "r²SCAN puts the magnetic metals Cr, Fe and Co too low in energy beside many of their compounds, so one that has been made can seem unstable, most of all where that element is among its competing phases.", "r²SCAN can give a metal moments that are too large, or that the real one lacks, and can choose the wrong order."], "values": {"plasma_frequency_eV": 1.76, "rms_fermi_velocity_1e5_m_per_s": 2.58, "resistivity_times_mean_free_path_1e-16_ohm_m2": 43.7, "lowest_plasma_frequency_eV": 1.53, "highest_plasma_frequency_eV": 2.08, "resistivity_times_mean_free_path_along_best_axis_1e-16_ohm_m2": 31.9, "resistivity_times_mean_free_path_along_worst_axis_1e-16_ohm_m2": 54.3}, "structure": {"cell": {"a": 10.976, "b": 4.382, "c": 10.911, "beta": 116.53}, "sites": [["Y", "4i", 0.0002, 0, 0.1691], ["Y", "4i", 0.1879, 0, 0.6222], ["Co", "4i", 0.2804, 0, 0.1708], ["Sn", "4i", 0.3377, 0, 0.9436], ["Sn", "4i", 0.4747, 0, 0.6195]], "relaxed_in": "r²SCAN", "starting_structure": "a calculated one from the Open Quantum Materials Database"}, "ground_state": {"method": "r²SCAN", "program": "dft", "energy_above_hull_meV_per_atom": 62, "magnetic_order": "antiferromagnetic"}, "notes_on_the_results": {"notes": ["The plasma frequency is 2.08 eV at 2° from a, 1.60 at 2° from the normal to the ab plane and 1.53 along b, with a root mean square of 1.76. On their own k-mesh, these sums have 0.42 states per eV and atom at the Fermi level.", "The resistivity times λ is 31.9 × 10⁻¹⁶ Ω m² at 4° from a, 53.0 at 4° from the normal to the ab plane and 54.3 along b, with a harmonic mean of 43.7."]}, "run_times": {"this_property": ["r²SCAN single point with band energies, 11 runs (20 atoms, 200 k-points, spin-polarised): from 1.8 min (bands at 86 k-points) to 3.9 min (bands at 320 k-points) on 16 vCPUs (AMD EPYC), summing to 32 min.", "BoltzTraP2, band interpolation and Boltzmann transport, 4 runs (20 atoms, 18 bands): from 6 s (86 irreducible k-points) to 22 s (1,816 irreducible k-points) on 4 vCPUs (AMD EPYC), summing to 41 s.", "Together these used 8.7 vCPU-hours."]}}